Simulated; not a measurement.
{"formula": "CsUOSe2", "space_group": "P2_1/m", "property": "refractive index and optical absorption", "method": {"name": "r²SCAN+rVV10 by independent particles, moved to HSE06's gap, without excitons, local fields, phonons or spin–orbit coupling", "program": "dft", "known_error": "We have no test on magnets, and in our tests on 54 other crystals with direct gaps over 1.2 eV, it missed the refractive index measured below the gap by 3% on average."}, "notes": ["Spin–orbit coupling, which is left out, splits a partly filled f shell, and may change the gap and this spectrum markedly.", "The onsets share the error of HSE06's gap. We have no test on such magnets, and in our tests on four magnetic dioxides of actinides HSE06 missed the measured gap by 0.3 eV on average.", "The remaining notes are on the crystal's structure and ground state.", "A partly filled 5f shell has several states in r²SCAN, and a calculation can end in one that is up to 0.1 eV per atom above the lowest, with another gap and another ranking of the magnetic orders.", "The ground state's moments on uranium are the spins alone, without the orbital moments that spin–orbit coupling brings. The real moments on uranium, and their order, may be quite different, or they may vanish.", "r²SCAN puts the filled 5f levels of uranium too high and the empty ones too low, so the real gap may be much wider than r²SCAN's.", "With spin–orbit coupling a gap in r²SCAN+rVV10 is usually too narrow, so it needn't be nearer the real one than the gap without.", "r²SCAN+rVV10 can choose the wrong magnetic order, or give one to a crystal that really has none."], "caution": "Some of these results are doubtful; see the notes after them.", "structure": {"cell": {"a": 7.938, "b": 4.278, "c": 9.516, "beta": 105.15}, "sites": [["Cs", "2e", 0.1868, 0.25, 0.3202], ["U", "2e", 0.3129, 0.25, 0.8342], ["O", "2e", 0.074, 0.25, 0.7833], ["Se", "2e", 0.665, 0.25, 0.3505], ["Se", "2e", 0.681, 0.25, 0.9574]], "relaxed_in": "r²SCAN+rVV10", "starting_structure": "a calculated one from the Alexandria database"}, "values": {"refractive_index_at_long_wavelengths": 2.12, "electronic_permittivity": 4.51, "refractive_index_at_589_nm": 2.23, "refractive_index_at_589_nm_by_polarisation": {"at 25° from a": 2.05, "at 40° from c": 2.22, "along b": 2.41}, "birefringence_at_long_wavelengths": 0.275, "birefringence_at_589_nm": 0.359, "abbe_number": null, "onset_of_direct_absorption_at_1_per_μm_eV": 2.79, "onset_above_band_gap_eV": 0.21, "onset_of_direct_absorption_at_10_per_μm_eV": 3.62, "direct_absorption_at_589_nm_per_μm": 0, "efficiency_of_an_ideal_solar_cell_0.5_μm_thick_by_direct_absorption_percent": 3.8}, "ground_state": {"method": "r²SCAN+rVV10", "program": "dft", "energy_above_hull_meV_per_atom": 64, "magnetic_order": "antiferromagnetic"}, "notes_on_the_results": {"notes": ["Every transition is moved up by 1.59 eV, which makes the least direct gap 2.64 eV, as in HSE06. The band gap in HSE06 is 2.59 eV, and without phonons nothing is absorbed between the two.", "The transition across r²SCAN+rVV10's least direct gap is forbidden or nearly so: its Kane energy 2|p|²/m is under 0.01 eV. The first transition at that point whose mean Kane energy is 1 eV or more lies 2.87 eV higher.", "Some polarisation reaches 1 per μm at 2.66 eV, but from 2.84 to 3.16 eV none does, and only at 3.45 eV do they all. The first polarisation lies at 32° from b and the last at 28° from a, 90° apart. In between, the strongest absorption falls back to 0.00 per μm, at 3.06 eV.", "Up to 10 eV, the mean ε₂, smoothed by 0.1 eV, has peaks of 4.4 at 4.5 eV, 3.9 at 5.7 eV and 5.2 at 8.0 eV.", "The mean index rises by 0.0985 from 656 to 486 nm, for an Abbe number of 12.5, which doesn't count, since the crystal absorbs at or near those wavelengths.", "Sunlight (AM1.5G) offers 5.2 mA/cm² above the band gap of 2.59 eV, of which a film 500 nm thick on a mirror, with no reflection at its front, absorbs 1.8. With only the radiative loss of a perfect absorber with that gap, a film's efficiency would be 3.8%. That is as uncertain as the absorption near the edge.", "The shift exceeds the gap that it corrects, so the strength of the absorption near the edge is uncertain. Where that absorption is strong, the index is uncertain too, even at long wavelengths. In a magnet one shift for all transitions is crude, and those within an ion's own shell, which colour many such crystals, are missing. With uranium, spin–orbit coupling could lower the edge by anything from almost nothing to about 1.2 eV, and no value from this spectrum is corrected for that. If p, d or f levels of uranium form a band edge, spin–orbit coupling mixes them, which can brighten a weak or forbidden transition, though not one that parity forbids, and can shrink the spread between polarisations. r²SCAN+rVV10 misplaces the f levels of uranium, so the transitions from or to them are unreliable.", "A weaker band lies below the main absorption, and the onset at 1 per μm may be either's."]}, "run_times": {"this_property": ["HSE06 single point with band energies, 2 runs (20 atoms, 12 k-points, bands at 6 k-points, spin-polarised): 12 to 13 min each on 32 vCPUs (Intel Xeon).", "PBEsol+U single point, 2 runs (20 atoms, 6 k-points, spin-polarised): 63 s to 8.0 min each on 4 vCPUs (Intel Xeon).", "PBEsol+U search for the lowest filling of the orbitals (20 atoms, 6 k-points, spin-polarised, light settings): 9.4 min on 4 vCPUs (Intel Xeon).", "r²SCAN+rVV10 single point with independent-particle optics, 2 runs (20 atoms, 60 k-points, spin-polarised): 71 s (1 k-point for the optics, 80 empty bands) and 1.8 h (157 empty bands, k·p interpolation between the k-points) on 16 vCPUs.", "Together these used 44 vCPU-hours."]}}